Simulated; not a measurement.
{"formula": "MnTa4Se8", "space_group": "F-43m", "property": "orbital make-up of the electronic states", "method": {"name": "r²SCAN, with Löwdin's projections of the states", "program": "our DFT code", "known_error": "In our tests on 61 crystals, our DFT code and VASP agreed within 0.05 eV on a centre and 1 point on a share nine times in ten, but another choice of orbitals often changes a share by 10 to 60% of itself, and typically moves a centre by 0.1 eV, or by 0.3 for an early metal's d and 0.7 for a metal's p."}, "notes": ["Our DFT code projects the states on free atoms' orbitals, made orthogonal by Löwdin's method, and our own script averages over energy, so counts and shares are approximate.", "A shell's centre is the mean energy of the middle 80% of its filled states, over all its element's atoms, and its marks are the means around their 10% and 90% points. Its count includes its share of the bonds, so a formally empty shell has one too.", "Energies are from the valence-band top, and states are counted down to −12 eV, or −17 for Ta 5d and Se 4p. A shell may have gaps between its marks, so its centre is a mean and needn't be a level. Weight in a distant band can pull a mark far out, and the centre too.", "The shares of the highest filled and the lowest empty state are means over any states that are degenerate with them. Those within 0.3 eV can differ, since a flatter band nearby can outweigh that state.", "The rest of the states lies in shells that aren't named, such as most elements' outer s, or in no orbital, as between the atoms. Most metals' empty p shells aren't projected on, so their neighbours' counts and shares take in part of that weight.", "These states are calculated without spin–orbit coupling, which would split Se 4p and Ta 5d.", "The remaining notes are on the crystal's structure and ground state.", "r²SCAN can choose the wrong magnetic order, or give one to a crystal that really has none."], "caution": "The crystal's structure or ground state is in some doubt; see the notes after the results.", "structure": {"cell": {"a": 10.492}, "sites": [["Mn", "4a", 0, 0, 0], ["Ta", "16e", 0.3961, 0.3961, 0.3961], ["Se", "16e", 0.1368, 0.1368, 0.1368], ["Se", "16e", 0.634, 0.634, 0.634]], "relaxed_in": "r²SCAN", "starting_structure": "a calculated one from the Alexandria database"}, "values": {"filled_shells": {"Mn 3d": {"electrons_per_atom": 5.3, "centre_eV": -2.94, "lower_mark_eV": -4.3, "upper_mark_eV": -1.1}, "Ta 5d": {"electrons_per_atom": 3.8, "centre_eV": -2.73, "lower_mark_eV": null, "upper_mark_eV": -0.2}, "Se 4p": {"electrons_per_atom": 4.5, "centre_eV": -3.28, "lower_mark_eV": -5.3, "upper_mark_eV": -1.2}}, "shares_within_0.3_eV_of_the_valence_band_top_percent": {"Ta 5d": 80, "Se 4p": 16, "Mn 3d": 1, "the rest": 3}, "shares_within_0.3_eV_of_the_conduction_band_bottom_percent": {"Ta 5d": 80, "Se 4p": 13, "Mn 3d": 1, "the rest": 5}, "shares_of_the_highest_filled_state_percent": {"Ta 5d": 82, "Se 4p": 16, "the rest": 1}, "shares_of_the_lowest_empty_state_percent": {"Ta 5d": 77, "Se 4p": 15, "the rest": 8}}, "ground_state": {"method": "r²SCAN", "program": "our DFT code", "energy_above_hull_meV_per_atom": 55, "magnetic_order": "antiferromagnetic", "kind_of_order_is_decided_in_this_method": false}, "notes_on_the_results": {"notes": ["Part of Ta 5d lies far down, among the s bands, which pull its lower mark down to −8.2 eV, so that isn't given as a value.", "The remaining notes are on the crystal's structure and ground state.", "The crystal lies 55 meV per atom above another structure of this formula, one built by analogy with a form of MnNb₄Se₈, in space group P6_3/mmc.", "The magnetic order is undecided, since the lowest states are too close to rank with confidence. The spins lie 7.4 Å or more apart and hardly couple, so they would be paramagnetic at all but the lowest temperatures.", "Without a U, the gap in r²SCAN of a compound with moments on an open d shell can be several times too narrow."]}, "run_times": {"this_property": ["Our DFT code, r²SCAN single point with density of states (26 atoms, 48 k-points, 384-point k-mesh for the density of states, spin-polarised): 4.3 min on 16 vCPUs (Intel Xeon)."]}}